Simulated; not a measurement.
{"material": "amorphous SiO₂/largely crystalline HfO₂ with an oxide layer of 75% B and 25% Sn", "family": "dipole layers between amorphous silica and largely crystalline hafnia", "design": {"dopant": "Sn", "codopant": "B", "share": 75}, "added_cations_1e14_per_cm2": {"B": 5.44, "Sn": 1.81}, "method": "Learned potentials made this structure. NEP89 quenched the two films, and PET-MAD relaxed them, and then, with every mass set to 25 u, melted the middle of the stack at 5000 K, held it at 3200 K for 4.5 ps, cooled it to 1400 K in 9 ps and then to 100 K, and relaxed it. r²SCAN at 500 eV (PAW, Γ point, dipole correction) then relaxed it for up to 12 steps, towards 0.12 eV/Å. Atoms tagged 0 stayed where the potentials put them, and those tagged 2 moved as one body. The undoped stacks' and crystalline oxides' values were calculated beforehand in the DFT code, with the same PAW files. A threshold shift is the vacuum step of a blank, which is the same stack with a layer of HfO₂, less this stack's.", "check_against_measurements": "This method missed its check: for six elements, differences between mean shifts were 0.32 V off, where 0.25 was allowed and predicting no change gives 0.44. That supports a large change's direction, and not its size. The other quantities are unchecked. No measured shift was compared for B. No measured shift was compared for Sn.", "limits": "There is no silicon channel, gate metal or fixed charge, and the layer was put at the interface by hand. The potentials have no explicit long-range electrostatics. PET-MAD's energies favour large dipoles more than r²SCAN's do, so it probably exaggerates differences between layers. The slab's free faces can set its gap. The melt's height is fixed by an assumed volume for each oxide, which the added thickness mostly repeats.", "note": "This is one small glass. Its step scatters from glass to glass by 0.6 to 1.2 V, depending on the layer, so only the mean of many is a prediction. A state's shares are as the DFT code divides it among the atoms, and another division would give other shares.", "zero_of_the_shifts": "The blank only adds HfO₂ to HfO₂, which should shift nothing, yet its vacuum step lies 0.26 ± 0.05 V from that of the stack with no layer, for an unknown cause. So the zero of these shifts is unsure by about that much, and those from the blank were mostly more negative than the measured ones. This layer's mean shift is negative from the blank and positive from the stack with no layer, so the calculation doesn't show which way it moves a threshold.", "threshold_shift_of_all_cells_V": {"mean": -0.013, "standard_error": 0.08, "cells": 111, "mean_from_the_stack_with_no_layer": 0.24}, "r2SCAN": {"vacuum_step_hafnia_less_silica_eV": -2.65, "slab_gap_eV": 3.26, "highest_filled_state_shares": {"O": 0.96, "Si": 0.0, "Hf": 0.02, "B": 0.02, "Sn": 0.0}, "lowest_empty_state_shares": {"O": 0.45, "Si": 0.0, "Hf": 0.55, "B": 0.0, "Sn": 0.0}, "threshold_shift_V": 1.643, "largest_force_left_eV_per_angstrom": 0.509, "dopants": {"B": {"effective_coordination_number": 3.14, "oxygen_bond_angstrom": 1.386, "share_of_its_oxygens_on_Si": 0.18, "share_of_its_oxygens_on_Hf": 0.71}, "Sn": {"effective_coordination_number": 4.81, "oxygen_bond_angstrom": 2.02, "share_of_its_oxygens_on_Si": 0.22, "share_of_its_oxygens_on_Hf": 0.67}}, "Si_O_Si_bridges": 44, "oxygens_on_one_Si": 8, "O_O_bonds": 0}, "structure_from_the_learned_potentials": {"cell_angstrom": [10.5, 10.5, 29.0], "elements": "O Si O Si O O O O O O Si O Si O O O O Si O Si O O O Si O O Si O O O O Si Si Si O O Si O Si O O O O O O O Si Si Si O Si O Si Si O Si O O O O Si O Si Si O O O O O O Si O O Hf O O Hf Hf Hf Hf O Hf O O Hf O Hf Hf Hf Hf O Hf O O O Hf O O Hf Hf O O O O O O O O O O O Hf Hf O O O O O Hf O Hf Hf O Hf Hf O O O Hf O O O O O O O Hf O O O O O O O O O B O O O Sn O B O B O B O O O O O B B Sn", "tags": "011100111010010010100100011001100000111000110001110100000111101111111011211212222112122221111221122112222122121211212221211211122221121111121211111111111111111111111", "positions_angstrom": [[3.092, 1.121, 7.669], [1.356, 9.054, 10.683], [4.871, 4.328, 11.974], [6.658, 9.317, 11.168], [2.183, 6.984, 5.878], [3.866, 6.94, 7.918], [1.704, 2.48, 9.311], [0.09, 8.203, 10.078], [1.089, 9.526, 12.208], [9.058, 6.115, 8.587], [3.885, 8.404, 12.059], [5.565, 9.463, 7.511], [1.804, 0.98, 8.634], [0.286, 5.574, 10.407], [3.583, 2.873, 5.855], [0.832, 9.074, 6.516], [1.914, 4.586, 14.114], [8.568, 6.41, 7.077], [1.775, 10.272, 9.69], [7.041, 9.083, 8.072], [3.903, 4.361, 8.152], [3.805, 2.239, 14.282], [1.005, 6.893, 8.19], [4.42, 4.039, 6.638], [9.868, 6.897, 6.187], [4.312, 6.881, 12.427], [8.447, 1.123, 11.684], [9.535, 0.22, 5.508], [8.294, 2.97, 8.138], [1.735, 3.427, 11.691], [5.066, 9.153, 11.233], [8.001, 0.454, 6.041], [0.483, 0.132, 6.243], [3.167, 1.306, 6.064], [6.786, 10.088, 5.303], [8.024, 4.979, 6.454], [5.254, 2.89, 11.335], [7.357, 8.491, 12.373], [7.816, 7.01, 12.826], [7.524, 7.674, 7.319], [7.779, 2.079, 5.862], [0.487, 0.898, 7.69], [7.126, 8.873, 9.662], [6.724, 5.974, 12.254], [7.997, 10.326, 7.57], [5.934, 3.531, 6.844], [3.774, 6.914, 6.274], [8.03, 3.041, 9.762], [2.562, 3.43, 10.314], [2.705, 8.195, 10.941], [7.532, 3.424, 6.786], [6.466, 2.895, 10.244], [3.947, 5.738, 9.025], [5.308, 9.598, 5.914], [4.627, 8.132, 5.562], [0.841, 7.464, 6.666], [4.285, 0.281, 5.496], [8.891, 1.785, 10.277], [7.065, 0.344, 11.393], [0.779, 2.344, 13.89], [1.008, 3.721, 13.064], [4.343, 5.45, 5.81], [10.42, 6.733, 9.355], [5.254, 5.842, 11.648], [8.525, 4.351, 10.563], [10.101, 4.477, 12.784], [3.914, 2.52, 10.52], [2.828, 5.058, 10.056], [5.983, 2.279, 15.056], [1.712, 0.873, 5.432], [9.586, 5.19, 11.422], [5.546, 2.019, 12.685], [3.691, 3.067, 21.69], [2.356, 0.594, 17.793], [0.579, 9.917, 18.009], [8.891, 8.313, 23.645], [10.348, 2.826, 19.989], [10.188, 3.062, 23.273], [2.277, 8.315, 22.172], [4.94, 3.063, 23.274], [6.412, 10.063, 21.882], [8.246, 1.428, 17.859], [9.243, 9.214, 16.105], [8.94, 6.562, 21.687], [2.159, 2.541, 15.301], [8.891, 1.315, 23.644], [10.188, 6.562, 23.272], [10.189, 10.062, 23.274], [7.525, 1.312, 22.169], [8.952, 6.186, 19.546], [6.46, 8.187, 17.667], [2.054, 5.759, 15.815], [3.918, 1.836, 17.815], [8.94, 10.061, 21.687], [3.642, 8.315, 23.648], [3.693, 9.198, 15.419], [1.34, 1.285, 19.916], [3.642, 4.819, 23.649], [2.276, 4.816, 22.173], [2.966, 7.562, 18.824], [7.364, 7.971, 19.921], [0.832, 4.813, 23.695], [3.642, 1.316, 23.647], [8.892, 4.814, 23.646], [1.163, 6.564, 21.884], [5.102, 7.403, 19.353], [8.942, 3.063, 21.686], [6.085, 8.312, 23.693], [3.297, 9.253, 17.686], [6.413, 3.062, 21.884], [10.348, 9.804, 14.168], [4.939, 10.062, 23.274], [10.299, 7.993, 17.194], [6.748, 2.569, 17.902], [6.084, 1.312, 23.696], [8.129, 6.844, 14.388], [1.162, 3.063, 21.886], [1.163, 10.065, 21.885], [7.526, 4.812, 22.169], [7.15, 10.392, 17.456], [2.275, 1.314, 22.173], [5.113, 5.434, 19.723], [7.828, 4.122, 15.233], [7.525, 8.313, 22.17], [5.074, 3.13, 16.942], [9.687, 3.098, 18.169], [9.359, 1.977, 16.211], [3.691, 10.064, 21.689], [4.939, 6.562, 23.273], [6.412, 6.562, 21.882], [3.691, 6.566, 21.689], [3.177, 5.586, 19.475], [1.556, 6.918, 17.616], [0.834, 8.313, 23.697], [9.157, 1.059, 19.685], [3.206, 4.092, 16.298], [0.091, 9.883, 19.912], [0.167, 4.131, 16.16], [7.33, 5.064, 20.063], [0.834, 1.312, 23.697], [3.245, 7.266, 15.553], [6.084, 4.812, 23.695], [5.564, 9.496, 15.902], [10.326, 4.825, 20.023], [8.998, 6.363, 17.479], [9.557, 0.052, 12.037], [10.488, 9.997, 12.833], [0.234, 6.735, 15.495], [5.338, 4.799, 17.972], [1.902, 8.581, 20.101], [9.132, 5.521, 15.54], [1.122, 2.172, 17.084], [10.361, 2.924, 16.882], [5.189, 6.097, 10.015], [5.097, 2.172, 13.964], [8.306, 2.349, 12.716], [6.376, 7.939, 18.998], [3.637, 9.193, 13.442], [9.873, 8.076, 19.287], [2.545, 0.427, 15.795], [8.161, 0.252, 14.622], [9.098, 6.644, 11.905], [6.401, 9.382, 16.963], [9.213, 9.958, 14.956], [8.045, 2.244, 14.631]]}, "structure_after_r2SCAN": {"cell_angstrom": [10.5, 10.5, 29.0], "elements": "O Si O Si O O O O O O Si O Si O O O O Si O Si O O O Si O O Si O O O O Si Si Si O O Si O Si O O O O O O O Si Si Si O Si O Si Si O Si O O O O Si O Si Si O O O O O O Si O O Hf O O Hf Hf Hf Hf O Hf O O Hf O Hf Hf Hf Hf O Hf O O O Hf O O Hf Hf O O O O O O O O O O O Hf Hf O O O O O Hf O Hf Hf O Hf Hf O O O Hf O O O O O O O Hf O O O O O O O O O B O O O Sn O B O B O B O O O O O B B Sn", "tags": "011100111010010010100100011001100000111000110001110100000111101111111011211212222112122221111221122112222122121211212221211211122221121111121211111111111111111111111", "positions_angstrom": [[3.092, 1.121, 7.669], [1.232, 9.097, 10.698], [4.789, 4.225, 11.918], [6.492, 9.205, 11.124], [2.183, 6.984, 5.878], [3.866, 6.94, 7.918], [1.627, 2.508, 9.234], [-0.005, 8.246, 10.041], [0.898, 9.629, 12.207], [9.058, 6.115, 8.587], [3.734, 8.249, 12.051], [5.565, 9.463, 7.511], [1.804, 0.98, 8.634], [0.244, 5.631, 10.445], [3.583, 2.873, 5.855], [0.832, 9.074, 6.516], [1.847, 4.399, 14.056], [8.568, 6.41, 7.077], [1.765, 10.293, 9.728], [7.041, 9.083, 8.072], [3.903, 4.361, 8.152], [3.56, 1.84, 13.896], [1.005, 6.893, 8.19], [4.42, 4.039, 6.638], [9.868, 6.897, 6.187], [4.154, 6.72, 12.38], [8.244, 0.972, 11.644], [9.535, 0.22, 5.508], [8.294, 2.97, 8.138], [1.654, 3.441, 11.586], [4.901, 9.0, 11.206], [8.001, 0.454, 6.041], [0.483, 0.132, 6.243], [3.167, 1.306, 6.064], [6.786, 10.088, 5.303], [8.024, 4.979, 6.454], [5.175, 2.836, 11.182], [7.148, 8.394, 12.371], [7.687, 6.946, 12.841], [7.524, 7.674, 7.319], [7.779, 2.079, 5.862], [0.487, 0.898, 7.69], [7.052, 8.79, 9.65], [6.606, 5.87, 12.344], [7.997, 10.326, 7.57], [5.934, 3.531, 6.844], [3.774, 6.914, 6.274], [8.005, 2.994, 9.745], [2.496, 3.455, 10.219], [2.494, 8.136, 11.01], [7.532, 3.424, 6.786], [6.422, 2.892, 10.147], [3.947, 5.738, 9.025], [5.308, 9.598, 5.914], [4.627, 8.132, 5.562], [0.841, 7.464, 6.666], [4.285, 0.281, 5.496], [8.768, 1.687, 10.299], [6.845, 0.254, 11.299], [0.677, 2.176, 13.683], [0.929, 3.606, 12.974], [4.343, 5.45, 5.81], [10.399, 6.756, 9.346], [5.18, 5.74, 11.647], [8.535, 4.273, 10.572], [10.039, 4.447, 12.788], [3.836, 2.514, 10.36], [2.782, 5.087, 10.016], [5.683, 2.187, 14.818], [1.712, 0.873, 5.432], [9.535, 5.188, 11.419], [5.437, 1.903, 12.473], [3.518, 2.55, 21.523], [2.314, 0.312, 17.722], [0.658, 9.429, 17.897], [8.719, 7.796, 23.477], [10.166, 2.322, 19.756], [10.016, 2.545, 23.106], [2.104, 7.798, 22.005], [4.768, 2.546, 23.107], [6.239, 9.546, 21.715], [8.278, 0.712, 17.351], [9.169, 9.245, 16.296], [8.768, 6.045, 21.52], [2.057, 2.11, 15.094], [8.719, 0.798, 23.477], [10.016, 6.045, 23.105], [10.017, 9.545, 23.106], [7.353, 0.796, 22.002], [8.834, 5.714, 19.377], [6.37, 7.618, 17.491], [1.95, 5.316, 15.834], [3.945, 1.423, 17.875], [8.768, 9.545, 21.52], [3.47, 7.799, 23.481], [3.65, 8.816, 15.44], [1.254, 0.84, 19.784], [3.469, 4.302, 23.481], [2.103, 4.299, 22.006], [2.889, 7.204, 18.568], [7.252, 7.463, 19.778], [0.66, 4.296, 23.528], [3.469, 0.799, 23.48], [8.719, 4.297, 23.478], [0.991, 6.048, 21.716], [4.985, 7.023, 19.232], [8.77, 2.546, 21.519], [5.912, 7.795, 23.525], [3.286, 8.97, 17.612], [6.241, 2.545, 21.717], [9.988, 9.638, 14.131], [4.767, 9.545, 23.106], [10.213, 7.646, 17.098], [6.898, 2.048, 17.031], [5.912, 0.796, 23.528], [8.07, 6.797, 14.391], [0.99, 2.546, 21.718], [0.99, 9.548, 21.717], [7.354, 4.296, 22.002], [6.837, 9.901, 17.68], [2.103, 0.797, 22.006], [4.973, 5.062, 19.647], [7.673, 4.055, 15.078], [7.353, 7.796, 22.002], [4.987, 2.712, 16.848], [9.549, 2.636, 17.964], [9.436, 1.794, 15.858], [3.518, 9.547, 21.522], [4.767, 6.045, 23.106], [6.24, 6.045, 21.715], [3.519, 6.049, 21.521], [3.12, 5.21, 19.172], [1.328, 6.498, 17.6], [0.661, 7.796, 23.529], [9.106, 0.496, 19.347], [3.15, 3.599, 16.138], [-0.006, 9.438, 19.736], [0.134, 3.94, 16.146], [7.23, 4.585, 19.92], [0.661, 0.795, 23.53], [3.164, 6.89, 15.793], [5.912, 4.295, 23.528], [5.538, 9.066, 15.801], [10.172, 4.327, 19.87], [8.879, 6.041, 17.327], [9.212, -0.23, 11.987], [10.202, 9.879, 12.794], [0.192, 6.526, 15.379], [5.337, 4.25, 17.982], [1.838, 8.054, 19.961], [9.086, 5.319, 15.359], [1.074, 1.851, 16.966], [10.294, 2.624, 16.707], [5.188, 6.052, 10.026], [4.872, 1.974, 13.702], [8.191, 2.092, 12.79], [6.278, 7.451, 18.84], [3.487, 8.933, 13.482], [9.752, 7.658, 19.162], [2.544, 0.117, 15.727], [7.886, 0.152, 15.074], [8.963, 6.604, 11.907], [6.258, 8.913, 16.953], [9.006, 9.837, 15.062], [7.765, 2.143, 14.678]]}, "run_times": ["melt and quench of 2 cells with the learned potential PET-MAD, 64 runs (165 atoms): 3,891 to 7,274 s each on 4 vCPUs (AMD EPYC).", "r²SCAN relaxation, 127 runs (165 atoms): 132 to 909 s each on 16 vCPUs (AMD EPYC, Intel Xeon).", "HSE06 single point, 4 runs (165 atoms): 714 to 772 s each on 16 vCPUs (Intel Xeon)."]}